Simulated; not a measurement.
{"material": "amorphous Ti₈₅Nb₉Pb₆ oxide", "nominal_atomic_percent": {"Nb": 3.02, "O": 66.5, "Pb": 2.01, "Ti": 28.48}, "how_its_cells_were_made": "The learned potential PET-MAD-S 1.6 cooled 6 melts of about 100 atoms (starting temperature 2800 to 3400 K) at 62 to 74 K/ps, with its pressure corrected to DFT's, to 45% of their starting temperature, and then to 300 K in a few ps. VASP, in r²SCAN+rVV10 without spin, then relaxed each glass's atoms and volume at 0 K. Springs kept the hot anions from pairing. So fast a quench leaves more disorder than a real glass has, and the composition may really crystallise or unmix.", "cell": "Number 4 of 6. One cell's values scatter about the glass's.", "atoms_in_the_cell": {"Nb": 2, "O": 65, "Pb": 2, "Ti": 29}, "structure": {"method": "A learned potential's quench, last relaxed in r²SCAN+rVV10 by our DFT code.", "cubic_cell_side_angstrom": 10.591, "positions_angstrom": {"Nb": [[1.1, 0.84, 1.96], [7.64, 2.9, 2.44]], "O": [[2.54, 0.96, 3.27], [4.94, 6.3, 8.64], [9.88, 0.11, 2.14], [5.36, 9.04, 4.09], [0.83, 5.05, 6.98], [7.86, 9.52, 8.15], [2.63, 7.16, 2.19], [9.13, 3.7, 1.62], [10.07, 0.86, 7.7], [0.05, 3.54, 4.95], [3.62, 4.84, 7.15], [1.27, 4.96, 2.07], [7.58, 1.28, 1.5], [6.75, 9.56, 0.56], [2.5, 7.57, 10.28], [7.86, 3.05, 4.32], [2.11, 5.1, 9.44], [6.26, 2.1, 6.53], [10.43, 7.35, 2.47], [0.14, 9.23, 4.29], [5.96, 4.76, 5.34], [4.91, 7.79, 1.16], [6.58, 7.06, 2.99], [8.67, 5.22, 6.24], [9.89, 1.04, 4.58], [0.8, 2.54, 2.68], [1.8, 7.5, 7.32], [2.73, 1.5, 8.31], [6.27, 3.93, 2.02], [1.74, 1.19, 0.31], [4.14, 0.45, 5.45], [8.92, 2.73, 6.89], [2.37, 4.84, 4.7], [7.42, 6.85, 9.52], [8.05, 9.13, 2.53], [3.42, 9.86, 10.08], [5.91, 9.57, 6.48], [8.48, 6.36, 1.32], [9.17, 0.65, 9.94], [3.79, 5.2, 0.62], [4.41, 10.02, 2.02], [10.31, 3.49, 9.25], [8.48, 8.12, 4.77], [0.87, 9.44, 8.91], [9.32, 8.82, 10.37], [9.25, 5.54, 3.65], [7.79, 10.47, 5.21], [5.28, 0.8, 9.01], [7.49, 2.55, 9.3], [4.3, 1.82, 0.92], [3.73, 3.12, 3.33], [0.77, 6.84, 5.06], [4.58, 3.27, 9.25], [5.91, 1.31, 3.61], [2.54, 8.68, 4.73], [9.77, 8.8, 6.88], [6.86, 7.15, 6.85], [3.39, 9.52, 7.32], [1.14, 10.5, 6.26], [4.15, 6.97, 5.85], [9.58, 6.3, 8.53], [6.69, 4.53, 7.73], [0.11, 5.95, 0.1], [1.89, 2.15, 5.69], [1.71, 9.45, 1.99]], "Pb": [[5.81, 8.88, 9.13], [4.72, 5.34, 3.0]], "Ti": [[4.27, 1.41, 2.66], [0.39, 5.07, 8.79], [9.65, 9.86, 8.65], [7.67, 8.89, 6.35], [10.06, 5.26, 1.9], [5.19, 5.74, 6.74], [9.17, 2.2, 8.71], [5.94, 2.35, 8.44], [3.31, 8.77, 1.12], [4.19, 8.91, 5.43], [6.02, 0.64, 5.34], [2.38, 5.87, 6.14], [0.81, 8.65, 6.07], [2.01, 3.02, 4.02], [7.79, 6.0, 7.92], [2.4, 8.64, 8.74], [10.53, 1.79, 5.98], [8.38, 10.35, 0.86], [7.41, 3.71, 5.93], [8.32, 7.21, 3.15], [9.15, 9.98, 3.92], [10.23, 5.23, 5.28], [3.57, 1.14, 9.94], [9.06, 7.04, 10.33], [2.11, 5.93, 0.75], [3.97, 4.98, 9.35], [1.29, 8.01, 3.23], [5.94, 8.83, 2.21], [2.75, 0.67, 6.71]]}}, "density": {"method": "The volume that VASP's r²SCAN+rVV10 gave after the learned potential's quench.", "known_error": "It was 4% from the measured density (root mean square) in 45 oxide glasses and dense films.", "g_per_cm3": 4.23}, "thermal_conductivity": {"method": "Calculated by the harmonic theory of Allen and Feldman, in r²SCAN+rVV10 without spin, by our plane-wave PAW DFT code. That relaxed the cell's atoms again at its volume, to 0.003 eV/Å, and found its force constants by perturbation theory, at 500 eV and Γ. They were interpolated to 4×4×4 wavevectors, with the long-ranged forces of the Born charges. A mode's diffusivity sums its couplings to the others by the heat flux, and we gave that sum's delta function a Gaussian's standard deviation of 1.2 meV, which is four spacings of the lower half of the modes. The modes have Bose–Einstein statistics, and the structure is frozen at every temperature. Anharmonicity, the long free paths of sound waves, any electrons' heat and a film's interfaces are left out.", "known_error": "It usually reads low, and it failed its check on films. For about 55 bulk oxide glasses at room temperature, it gave a median 0.8 of the measured value, and 0.65 to 1.1 for eight in ten. About a quarter of those were measured as diffusivities, which we multiplied by our own heat capacities. For 19 oxide and nitride films the median was 0.8 too, but that range was 0.5 to 1.6, and it predicted the changes between one laboratory's films no better than assuming none. In–Zn and In–Ga–Zn oxides read 0.45 to 0.75, and no oxide of Hf or Zr could be checked. Other temperatures are nearly unchecked, and the cold values can be much lower still, as Si₃N₄'s was at 100 K.", "at_300_k_w_per_m_k": 1.05, "along_x_y_and_z_at_300_k_w_per_m_k": [1.16, 0.934, 1.07], "by_temperature_w_per_m_k": {"100 K": 0.474, "150 K": 0.694, "200 K": 0.855, "250 K": 0.97, "300 K": 1.05, "400 K": 1.16, "500 K": 1.22, "600 K": 1.26}}, "dielectric_response": {"method": "Perturbation theory in r²SCAN+rVV10 by our DFT code, on a shifted 2×2×2 mesh, with the ions' part from the harmonic modes at Γ. One soft mode can dominate that part in a cell.", "known_error": "These weren't themselves checked against measurements. In 356 oxide cells both constants were a median 2% above those of a method in VASP, whose static constant erred by about 25% against measured oxides. That one was 1.6 to 1.8 times too high for five of nine films with much La or Zr, and only 0.4 to 0.6 of the four highest measured constants, those of Nb₂O₅, SrTa₂O₆, LaLuO₃ and a bismuth borate.", "electronic_dielectric_constant": 5.33, "static_dielectric_constant": 30.3, "mean_born_charges_e": {"Nb": 5.78, "O": -2.62, "Pb": 3.78, "Ti": 5.22}}, "run_times": ["r²SCAN+rVV10 relaxation, perturbation theory with a field and Allen–Feldman sums in our DFT code (98 atoms): 514 s on 16 vCPUs (AMD EPYC)."]}